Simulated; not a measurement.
{"formula": "NiPdPtSn", "space_group": "P4/nmm", "property": "band gap", "method": {"name": "HSE06, without phonons or spin–orbit coupling", "program": "dft", "known_error": "In our tests HSE06 closed several narrow gaps, of up to 0.3 eV, and an optical one of 0.75 eV. A zero can also be false where the real crystal has a lower symmetry."}, "values": {"band_gap_eV": 0.0, "band_gap_with_spin_orbit_eV": null}, "structure": {"origin_choice": 2, "cell": {"a": 4.024, "c": 7.437}, "sites": [["Ni", "2a", 0.75, 0.25, 0], ["Pd", "2b", 0.75, 0.25, 0.5], ["Pt", "2c", 0.25, 0.25, 0.2232], ["Sn", "2c", 0.25, 0.25, 0.761]], "relaxed_in": "r²SCAN", "starting_structure": "a calculated one from the Alexandria database"}, "ground_state": {"method": "r²SCAN", "program": "dft", "energy_above_hull_meV_per_atom": 89, "band_gap_eV": 0.0, "band_gap_with_spin_orbit_eV": 0.0, "magnetic_order": "none"}, "notes_on_the_results": {"notes": ["HSE06 with spin–orbit coupling wasn't run, since so plain a metal would have no gap with it either."]}, "run_times": {"this_property": ["HSE06 single point with band energies (8 atoms, 128 k-points, bands at 9 k-points): 23 s on 16 vCPUs (AMD EPYC)."]}}